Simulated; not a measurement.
{"formula": "LaRu2SiAs", "space_group": "I4mm", "property": "band gap", "method": {"name": "HSE06, without phonons or spin–orbit coupling", "program": "dft", "known_error": "In our tests HSE06 closed several narrow gaps, of up to 0.3 eV, and an optical one of 0.75 eV. A zero can also be false where the real crystal has a lower symmetry."}, "values": {"band_gap_eV": 0.0}, "structure": {"cell": {"a": 4.22, "c": 10.22}, "sites": [["La", "2a", 0, 0, 0], ["Ru", "4b", 0, 0.5, 0.248], ["Si", "2a", 0, 0, 0.6429], ["As", "2a", 0, 0, 0.3691]], "relaxed_in": "r²SCAN", "starting_structure": "a calculated one from the Open Quantum Materials Database"}, "ground_state": {"method": "r²SCAN", "program": "dft", "energy_above_hull_meV_per_atom": 58, "band_gap_eV": 0.0, "magnetic_order": "none"}, "run_times": {"this_property": ["HSE06 single point with band energies (5 atoms, 243 k-points, bands at 6 k-points): 24 s on 16 vCPUs (AMD EPYC)."]}}